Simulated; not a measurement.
{"formula": "SrAu2SnSe4", "space_group": "I222", "property": "point defect", "of": {"defect": "Se vacancy"}, "method": {"name": "HSE06 supercell at one k-point, with the atoms held where r²SCAN+rVV10 left them after a search in PBEsol, and corrected for its size", "program": "VASP 6.6.1, with our DFT code for the band gap and the permittivities, and pydefect 0.10.1 for the correction", "known_error": "Seven anion vacancies' levels were 0.5 eV from measured ones on average."}, "notes": ["Charges from +2 to 0 were calculated, in a supercell of 48 atoms whose images lie 11.4 Å apart. There, at one mean-value k-point, away from Γ, VASP relaxed six defect structures with PBEsol, and then, with r²SCAN+rVV10, the best at each charge that the defect held. A relaxation stops, often at its first step in the second functional, once it is predicted to gain under 4 meV more in the first or 8 meV in the second, and that gain is counted. One that runs out of steps may have up to 50 meV left. The size correction (after Kumagai and Oba) uses a static permittivity of 9 to 20 by axis."], "caution": "Some of these results are doubtful; see the notes after them.", "structure": {"cell": {"a": 6.806, "b": 7.849, "c": 8.288}, "sites": [["Sr", "2a", 0, 0, 0], ["Au", "4h", 0.5, 0.3105, 0], ["Sn", "2d", 0, 0.5, 0], ["Se", "8k", 0.2136, 0.3077, 0.1776]], "relaxed_in": "r²SCAN+rVV10", "starting_structure": "a calculated one, made by putting other elements into a structure from the Materials Project or the Crystallography Open Database and relaxing it with the learned potential PET-OMat"}, "values": {"host_band_gap_eV": 1.31, "stable_charges": [0], "further_charges_may_be_stable": true, "transition_levels": []}, "ground_state": {"method": "r²SCAN+rVV10", "program": "our DFT code", "energy_above_hull_meV_per_atom": 54, "magnetic_order": "none"}, "notes_on_the_results": {"notes": ["VASP then ran HSE06 on one of the defect's structures and on the perfect cell, with the atoms held. Those are the states that were stable in r²SCAN or might become so, and the hybrid hasn't tested any other charge. The valence-band top is the perfect cell's highest level, moved by r²SCAN's step from its k-point to the true top, and the gap of 1.3 eV is HSE06's by our DFT code. These values leave out spin–orbit coupling, which narrows the ground state's gap by 0.03 eV.", "The defect is neutral at every Fermi level, with no level found in the gap. No positive state was found to be stable in the gap. No negative state was found to be stable in the gap.", "Counting from the valence-band top, the study from r²SCAN+rVV10's energies, in the same gap, has no level in the gap.", "At a charge of 0, its nearest Au (at first 2.44 Å away) moves about 0.55 Å inwards, and its nearest Sn (at first 2.56 Å away) moves about 0.3 Å inwards.", "No run was made at a negative charge, since the search stops where PBEsol shows no level of the defect's own for more electrons, so such a state isn't ruled out.", "The remaining notes are on the crystal's structure and ground state.", "At its size, the gap in r²SCAN+rVV10 is typically 20 to 40% too narrow, by our tests, and can be under half the real one."]}, "run_times": {"this_property": ["Our DFT code, r²SCAN single point, 2 runs (8 atoms): 11 s (45 k-points) and 18 s (192 k-points) on 4 vCPUs (AMD EPYC).", "Our DFT code, r²SCAN single point with band energies, 2 runs (8 atoms, 108 k-points): 18 s (bands at 8 k-points) and 38 s (bands at 95 k-points) on 4 vCPUs (AMD EPYC).", "Our DFT code, HSE06 single point with band energies (8 atoms, 4×4×4 k-mesh, bands at 1 k-point): 74 s on 16 vCPUs (Intel Xeon).", "Our DFT code, r²SCAN single point with band energies (8 atoms, 108 k-points, bands at 4 k-points): 7 s on 4 vCPUs (AMD EPYC).", "Our DFT code, r²SCAN DFPT Γ-point phonons, permittivity and Born charges with their ground state (8 atoms, 108 k-points, further k-points of its own for the field's response): 93 s on 16 vCPUs (Intel Xeon).", "Our DFT code, r²SCAN DFPT Γ-point phonons with their ground state (8 atoms, 384 k-points): 3.1 min on 16 vCPUs (Intel Xeon).", "pydefect, finite-size charge corrections, 3 runs: 2 s each on 4 vCPUs (AMD EPYC), summing to 6 s.", "Its runs, timed or not, include those on the perfect crystal, and the semilocal search for the defect's structures."]}}